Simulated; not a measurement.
{"material": "amorphous Zr₀.₉Ta₀.₁O₂.₀₅ on Si", "family": "amorphous insulators on silicon, germanium and other cubic channels", "design": {"channel": "Si", "host": "Zr", "guest": "Ta", "share": 0.1, "nitrogen": 0}, "what": "one cell of amorphous Zr₀.₉Ta₀.₁O₂.₀₅", "formula": "Ta4Zr31O72", "method": "Quenched from the melt with the learned potential PET-MAD, which also gave the vibrations, and relaxed with its cell in r²SCAN (our DFT code). The gap with vibrations is from one snapshot, so its difference from the gap at rest is noisy. A gap is at Γ. It passes over one filled level for every 20 anions, and up to as many empty ones that are spread over fewer than ten atoms. The optical permittivity is from r²SCAN in VASP.", "check_against_measurements": {"summary": "This method failed its check, against internal photoemission from one group on 12 channels and photoemission from seven groups on silicon. Between channels, a change in the insulator's conduction edge over the channel's valence edge was 0.68 eV off (root mean square), where 0.5 was allowed and predicting no change gives 0.70. A change of insulator was 0.69 eV off for electrons, against 0.64, and 0.87 for holes, against 0.92. Without silica, both were about twice as far off as predicting no change. Against internal photoemission, the conduction edges of insulators other than silica lay 0.5 eV too low on silicon, on average, and 0.5 eV too high on germanium. Barriers for holes were 0.7 eV too high on average, and Al₂O₃'s and HfO₂'s on silicon 0.9 to 2.3 eV too high. Nine of the alloy channels weren't compared, SiGe among them. The channel's gap, which the barrier for electrons subtracts, is unchecked, as are the density, the permittivity and the bonds.", "properties": {}}, "caveats": ["By our own rule, a cell is partly crystallised if its cations' strongest Bragg peak is over half a perfect crystal's. Glassy ones have 0.15 to 0.4 of it, and some lie between.", "The hybrid's gaps of these glasses can miss those of real films by about 2 eV either way. Silica's is 9.9 eV against a measured 8.9 (Afanas'ev and Stesmans, 2000)."], "quench_ps": 14.1, "partly_crystallised": false, "density_g_cm3": 5.627, "optical_permittivity_zz": 4.576, "gap_ev": {"r2scan": 4.307, "hse06": 5.395, "dielectric_dependent_pbe0": 5.865, "dielectric_dependent_pbe0_with_vibrations": 5.547}, "cations": {"Ta": {"anions_around": 5.5, "median_bond_angstrom": 1.971}, "Zr": {"anions_around": 6.839, "median_bond_angstrom": 2.139}}, "largest_force_left_ev_angstrom": 0.057, "structure_from_learned_potential": {"lattice_angstrom": [[11.208, 0.0, 0.0], [0.0, 11.208, 0.0], [0.0, 0.0, 11.208]], "sites_fractional": [["Zr", 0.1548, 0.8527, 0.7977], ["Ta", 0.0909, 0.573, 0.3554], ["Zr", 0.9138, 0.0456, 0.412], ["O", 0.2511, 0.1585, 0.444], ["Zr", 0.4262, 0.6627, 0.7983], ["O", 0.5028, 0.7774, 0.9232], ["Zr", 0.4354, 0.5442, 0.1108], ["O", 0.3041, 0.543, 0.7031], ["O", 0.5595, 0.5605, 0.725], ["O", 0.9512, 0.9108, 0.5321], ["O", 0.6604, 0.2001, 0.6448], ["Zr", 0.5495, 0.3951, 0.8638], ["O", 0.4589, 0.2138, 0.5], ["O", 0.1897, 0.2531, 0.2407], ["O", 0.2695, 0.9732, 0.8918], ["O", 0.2615, 0.1874, 0.7124], ["O", 0.313, 0.9304, 0.426], ["O", 0.9727, 0.4561, 0.3455], ["Ta", 0.268, 0.36, 0.7246], ["Zr", 0.0472, 0.5887, 0.701], ["Ta", 0.7241, 0.3865, 0.1421], ["Zr", 0.5094, 0.1345, 0.1136], ["O", 0.4596, 0.6685, 0.4736], ["O", 0.3057, 0.3155, 0.8954], ["Zr", 0.586, 0.1022, 0.3973], ["O", 0.1246, 0.7534, 0.6454], ["O", 0.8897, 0.3936, 0.5891], ["Zr", 0.2613, 0.3269, 0.0807], ["Zr", 0.6846, 0.8215, 0.922], ["O", 0.3421, 0.9242, 0.1953], ["O", 0.8689, 0.8839, 0.9654], ["O", 0.094, 0.2946, 0.0186], ["O", 0.5137, 0.6229, 0.2546], ["O", 0.7567, 0.7118, 0.342], ["O", 0.7021, 0.3856, 0.7629], ["O", 0.6374, 0.8646, 0.714], ["Zr", 0.5372, 0.8175, 0.5631], ["O", 0.0105, 0.7196, 0.414], ["Zr", 0.621, 0.5931, 0.4003], ["Zr", 0.2444, 0.0578, 0.2852], ["O", 0.2794, 0.7362, 0.8958], ["O", 0.8243, 0.0619, 0.7139], ["O", 0.4011, 0.7847, 0.6692], ["O", 0.4522, 0.3461, 0.7176], ["Zr", 0.975, 0.3999, 0.9189], ["Zr", 0.336, 0.3107, 0.3765], ["O", 0.4541, 0.0711, 0.7424], ["O", 0.7403, 0.9819, 0.4247], ["O", 0.5461, 0.8424, 0.3628], ["O", 0.9193, 0.0931, 0.0431], ["Zr", 0.7008, 0.8695, 0.2551], ["O", 0.0269, 0.9776, 0.8309], ["O", 0.9006, 0.5033, 0.7947], ["O", 0.8831, 0.9216, 0.2495], ["O", 0.0922, 0.9917, 0.3759], ["O", 0.7298, 0.4591, 0.2914], ["O", 0.4626, 0.4431, 0.4484], ["O", 0.4072, 0.3796, 0.1879], ["O", 0.2725, 0.3676, 0.5542], ["O", 0.104, 0.0538, 0.1593], ["Zr", 0.3387, 0.069, 0.5796], ["O", 0.4436, 0.5269, 0.9278], ["O", 0.2589, 0.5075, 0.0598], ["Zr", 0.3867, 0.7756, 0.3047], ["Zr", 0.0104, 0.2095, 0.1537], ["Zr", 0.7463, 0.5657, 0.7046], ["O", 0.7023, 0.0138, 0.8939], ["O", 0.427, 0.1521, 0.2864], ["O", 0.6927, 0.4704, 0.5195], ["O", 0.3303, 0.158, 0.0679], ["O", 0.5237, 0.0011, 0.5445], ["O", 0.8936, 0.6533, 0.6232], ["Zr", 0.8328, 0.2517, 0.6851], ["Zr", 0.3125, 0.5567, 0.5155], ["Zr", 0.9857, 0.9235, 0.1005], ["O", 0.6225, 0.469, 0.0414], ["O", 0.1022, 0.6426, 0.2061], ["O", 0.6754, 0.2535, 0.42], ["O", 0.9066, 0.2092, 0.299], ["O", 0.871, 0.3437, 0.0742], ["O", 0.8937, 0.1854, 0.5215], ["O", 0.1233, 0.5507, 0.5356], ["O", 0.9073, 0.2249, 0.8485], ["O", 0.525, 0.2338, 0.9433], ["O", 0.0687, 0.6925, 0.8497], ["Zr", 0.1453, 0.6498, 0.026], ["Zr", 0.5673, 0.3438, 0.5699], ["Ta", 0.8815, 0.0441, 0.8754], ["Zr", 0.1449, 0.8551, 0.4933], ["O", 0.2436, 0.7089, 0.4076], ["O", 0.6715, 0.8036, 0.0986], ["O", 0.2079, 0.958, 0.6372], ["O", 0.1282, 0.8332, 0.0465], ["O", 0.4782, 0.0041, 0.9941], ["O", 0.2436, 0.4803, 0.3529], ["Zr", 0.3599, 0.8655, 0.0131], ["Zr", 0.359, 0.1331, 0.8799], ["O", 0.7368, 0.6768, 0.8431], ["O", 0.1134, 0.4171, 0.7786], ["Zr", 0.6305, 0.0391, 0.7266], ["O", 0.0127, 0.535, 0.0154], ["Zr", 0.8443, 0.3488, 0.424], ["Zr", 0.856, 0.7656, 0.4911], ["O", 0.6489, 0.2465, 0.1603], ["O", 0.6816, 0.7008, 0.5514], ["O", 0.614, 0.0302, 0.2264], ["O", 0.3485, 0.71, 0.1293]]}, "structure_after_r2scan": {"lattice_angstrom": [[11.236, 0.285, 0.203], [0.285, 11.112, -0.017], [0.203, -0.017, 11.128]], "sites_fractional": [["Zr", 0.1681, 0.8531, 0.7821], ["Ta", 0.0825, 0.5749, 0.3528], ["Zr", 0.9068, 0.0519, 0.4131], ["O", 0.2468, 0.165, 0.4329], ["Zr", 0.4283, 0.6371, 0.8008], ["O", 0.4945, 0.7371, 0.9468], ["Zr", 0.4342, 0.5442, 0.1059], ["O", 0.3035, 0.5471, 0.6986], ["O", 0.5731, 0.5126, 0.7184], ["O", 0.953, 0.9199, 0.5327], ["O", 0.6509, 0.2443, 0.6984], ["Zr", 0.5748, 0.376, 0.8538], ["O", 0.4561, 0.2199, 0.4919], ["O", 0.1899, 0.2606, 0.2345], ["O", 0.2683, 0.9693, 0.8862], ["O", 0.2501, 0.188, 0.707], ["O", 0.3012, 0.9284, 0.4019], ["O", 0.9661, 0.4596, 0.3551], ["Ta", 0.2664, 0.3618, 0.72], ["Zr", 0.0523, 0.5997, 0.7011], ["Ta", 0.7119, 0.3677, 0.1484], ["Zr", 0.5138, 0.104, 0.1017], ["O", 0.4511, 0.6818, 0.4887], ["O", 0.2932, 0.3061, 0.8918], ["Zr", 0.5834, 0.1038, 0.3895], ["O", 0.145, 0.7512, 0.6313], ["O", 0.8691, 0.403, 0.6068], ["Zr", 0.2608, 0.3316, 0.0724], ["Zr", 0.6533, 0.8188, 0.9221], ["O", 0.3693, 0.9342, 0.1804], ["O", 0.9096, 0.8859, 0.985], ["O", 0.0886, 0.3172, 0.0236], ["O", 0.5119, 0.6106, 0.2544], ["O", 0.7713, 0.7016, 0.3458], ["O", 0.7565, 0.3888, 0.8331], ["O", 0.6256, 0.8973, 0.7324], ["Zr", 0.5388, 0.831, 0.5822], ["O", 0.0113, 0.7304, 0.4126], ["Zr", 0.6172, 0.6092, 0.3976], ["Zr", 0.2503, 0.0642, 0.2721], ["O", 0.2807, 0.7209, 0.8942], ["O", 0.8062, 0.069, 0.7382], ["O", 0.4153, 0.7859, 0.7003], ["O", 0.442, 0.3391, 0.7198], ["Zr", 0.9537, 0.4095, 0.9152], ["Zr", 0.3333, 0.316, 0.3666], ["O", 0.4517, 0.0755, 0.7233], ["O", 0.737, 0.9792, 0.4304], ["O", 0.5642, 0.8106, 0.359], ["O", 0.9312, 0.0979, 0.0506], ["Zr", 0.7143, 0.8554, 0.2485], ["O", 0.0284, 0.9715, 0.8066], ["O", 0.9088, 0.5371, 0.7948], ["O", 0.8841, 0.92, 0.2576], ["O", 0.0838, 0.9995, 0.357], ["O", 0.7201, 0.4483, 0.2935], ["O", 0.4549, 0.4525, 0.4449], ["O", 0.4007, 0.3824, 0.1838], ["O", 0.27, 0.3715, 0.5494], ["O", 0.1227, 0.0671, 0.1428], ["Zr", 0.331, 0.0786, 0.5684], ["O", 0.446, 0.4964, 0.9221], ["O", 0.2563, 0.5137, 0.0534], ["Zr", 0.3926, 0.78, 0.3054], ["Zr", 0.013, 0.2226, 0.1539], ["Zr", 0.7586, 0.5603, 0.6961], ["O", 0.7185, 0.0038, 0.9317], ["O", 0.4281, 0.1508, 0.2769], ["O", 0.6877, 0.4774, 0.5154], ["O", 0.3428, 0.1546, 0.0587], ["O", 0.4978, 0.995, 0.5093], ["O", 0.8966, 0.6629, 0.6169], ["Zr", 0.8374, 0.249, 0.7019], ["Zr", 0.3045, 0.5653, 0.5086], ["Zr", 0.0065, 0.9304, 0.1198], ["O", 0.617, 0.4552, 0.0461], ["O", 0.0825, 0.6424, 0.2007], ["O", 0.6758, 0.2478, 0.4423], ["O", 0.8991, 0.2154, 0.3006], ["O", 0.8634, 0.3409, 0.0768], ["O", 0.8948, 0.192, 0.5301], ["O", 0.1168, 0.5517, 0.531], ["O", 0.9348, 0.2156, 0.8469], ["O", 0.5383, 0.2001, 0.9195], ["O", 0.0707, 0.7109, 0.845], ["Zr", 0.1331, 0.6496, 0.0204], ["Zr", 0.5555, 0.3524, 0.5635], ["Ta", 0.8938, 0.0364, 0.8905], ["Zr", 0.1393, 0.8601, 0.4799], ["O", 0.2414, 0.7088, 0.3942], ["O", 0.687, 0.7874, 0.0932], ["O", 0.2118, 0.9597, 0.6214], ["O", 0.1523, 0.8335, 0.0603], ["O", 0.4915, 0.9744, 0.9647], ["O", 0.2373, 0.4831, 0.3451], ["Zr", 0.3504, 0.8524, 0.0118], ["Zr", 0.3494, 0.1265, 0.8664], ["O", 0.7078, 0.6803, 0.8251], ["O", 0.1111, 0.4274, 0.7782], ["Zr", 0.6232, 0.07, 0.786], ["O", 0.9987, 0.544, 0.0083], ["Zr", 0.8367, 0.3562, 0.4336], ["Zr", 0.8511, 0.7787, 0.4926], ["O", 0.6365, 0.226, 0.1622], ["O", 0.6804, 0.7115, 0.5619], ["O", 0.6121, 0.0096, 0.2256], ["O", 0.3461, 0.71, 0.1413]]}, "run_times": ["r²SCAN and HSE06 on the channel's crystal in our DFT code (8 atoms): 26 s on 16 vCPUs (Intel Xeon).", "melt, quench and vibrations of the glass with PET-MAD, 6 runs (107 atoms): 2,308 to 2,404 s each on 4 vCPUs (AMD EPYC).", "r²SCAN relaxation of the glass in our DFT code, 6 runs (107 atoms): 113 to 614 s each on 16 vCPUs (AMD EPYC, Intel Xeon).", "levels of the glass in our DFT code, once with HSE06 and twice with dielectric-dependent PBE0, 6 runs (107 atoms): 336 to 632 s each on 16 vCPUs (AMD EPYC, Intel Xeon).", "melt and quench of the insulator on the channel with PET-MAD, 10 runs (214 atoms): 553 to 1,282 s each on 16 vCPUs (AMD EPYC, Intel Xeon).", "r²SCAN relaxation of the stack in our DFT code, 10 runs (214 atoms): 84 to 175 s each on 16 vCPUs (AMD EPYC, Intel Xeon)."]}